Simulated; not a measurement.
{"formula": "Co2Ge", "space_group": "P4/nmm", "property": "orbital make-up of the electronic states", "method": {"name": "r²SCAN, with Löwdin's projections of the states", "program": "our DFT code", "known_error": "In our tests on 61 crystals, our DFT code and VASP agreed within 0.05 eV on a centre and 1 point on a share nine times in ten, but another choice of orbitals often changes a share by 10 to 60% of itself, and typically moves a centre by 0.1 eV, or by 0.3 for an early metal's d and 0.7 for a metal's p."}, "notes": ["Our DFT code projects the states on free atoms' orbitals, made orthogonal by Löwdin's method, and our own script averages over energy, so counts and shares are approximate.", "A shell's centre is the mean energy of the middle 80% of its filled states, over all its element's atoms, and its marks are the means around their 10% and 90% points. Its count includes its share of the bonds, so a formally empty shell has one too.", "Energies are from the Fermi level, and states are counted down to −12 eV, or −17 for Ge 4s and Ge 4p. A shell may have gaps between its marks, so its centre is a mean and needn't be a level. Weight in a distant band can pull a mark far out, and the centre too.", "Densities of states are of both spins, and are converged to about 5%, except beside narrow peaks and in dips. Those at the Fermi level are averaged over about 0.1 eV, so beside a steep edge they take in its tail.", "The rest of the states lies in shells that aren't named, such as most elements' outer s, or in no orbital, as between the atoms. Most metals' empty p shells aren't projected on, so their neighbours' counts and shares take in part of that weight.", "The remaining notes are on the crystal's structure and ground state.", "r²SCAN puts the magnetic metals Cr, Fe and Co too low in energy beside many of their compounds, so one that has been made can seem unstable, most of all where that element is among its competing phases.", "r²SCAN can give a metal moments that are too large, or that the real one lacks, and can choose the wrong order."], "caution": "The crystal's structure or ground state is in some doubt; see the notes after the results.", "values": {"filled_shells": {"Co 3d": {"electrons_per_atom": 7.9, "centre_eV": -2.4, "lower_mark_eV": -4.5, "upper_mark_eV": -0.8}, "Ge 4s": {"electrons_per_atom": 1.5, "centre_eV": -9.72, "lower_mark_eV": -11.5, "upper_mark_eV": -4.3}, "Ge 4p": {"electrons_per_atom": 3.1, "centre_eV": -4.36, "lower_mark_eV": -6.9, "upper_mark_eV": -1.6}}, "states_at_the_fermi_level_per_eV_per_atom": 0.7, "mean_states_per_eV_per_atom_in_ranges_from_the_fermi_level": {"−1.5 to 0 eV": 1.09, "−0.3 to 0 eV": 0.65, "0 to 0.3 eV": 0.73, "0 to 1.5 eV": 0.75}, "shares_at_the_fermi_level_percent": {"Co 3d": 80, "Ge 4p": 13, "Ge 4s": 2, "the rest": 5}, "states_at_the_fermi_level_per_eV_per_atom_of_its_element": {"Co 3d": 0.85, "Ge 4s": 0.042, "Ge 4p": 0.27}}, "structure": {"origin_choice": 2, "cell": {"a": 3.532, "c": 5.891}, "sites": [["Co", "2a", 0.75, 0.25, 0], ["Co", "2c", 0.25, 0.25, 0.3208], ["Ge", "2c", 0.25, 0.25, 0.7197]], "relaxed_in": "r²SCAN", "starting_structure": "a calculated one from the Alexandria database"}, "ground_state": {"method": "r²SCAN", "program": "our DFT code", "energy_above_hull_meV_per_atom": 145, "magnetic_order": "ferromagnetic"}, "notes_on_the_results": {"notes": ["Within 1.5 eV of the Fermi level the density of states, per eV and atom and averaged over about 0.1 eV, is highest (1.71) at the lower end of that range. Within 1.5 eV of the Fermi level it is lowest (0.36) at +1.20 eV.", "The remaining notes are on the crystal's structure and ground state.", "Another structure of this formula, one from the Materials Project in space group Pnma, lies 63 meV per atom below the crystal."]}, "run_times": {"this_property": ["Our DFT code, r²SCAN single point with density of states (6 atoms, 600 k-points, 3,971-point k-mesh for the density of states, spin-polarised): 20 s on 16 vCPUs (AMD EPYC)."]}}